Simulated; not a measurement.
{"formula": "AgNiP4O12", "space_group": "C2/c", "property": "refractive index and optical absorption", "method": {"name": "r²SCAN+U by independent particles, moved to HSE06's gap, without excitons, local fields, phonons or spin–orbit coupling", "program": "dft", "known_error": "We have no test on magnets, and in our tests on 54 other crystals with direct gaps over 1.2 eV, it missed the refractive index measured below the gap by 3% on average."}, "notes": ["The onsets share the error of HSE06's gap. In our tests on 44 magnetic insulators of 3d metals, HSE06 missed the measured gap, mostly an edge of absorption, by 0.7 eV on average, and was usually too wide.", "The remaining notes are on the crystal's structure and ground state.", "r²SCAN+U can choose the wrong magnetic order, or give one to a crystal that really has none."], "caution": "Some of these results are doubtful; see the notes after them.", "values": {"refractive_index_at_long_wavelengths": 1.72, "electronic_permittivity": 2.95, "refractive_index_at_589_nm": 1.8, "refractive_index_at_589_nm_by_polarisation": {"at 15° from a": 1.67, "along b": 1.84, "at 12° from c": 1.87}, "birefringence_at_long_wavelengths": 0.123, "birefringence_at_589_nm": 0.198, "abbe_number": null, "onset_of_direct_absorption_at_1_per_μm_eV": 2.41, "onset_above_band_gap_eV": 0.06, "onset_of_direct_absorption_at_10_per_μm_eV": 3.24, "direct_absorption_at_589_nm_per_μm": 0, "efficiency_of_an_ideal_solar_cell_0.5_μm_thick_by_direct_absorption_percent": 11.6}, "structure": {"cell": {"a": 12.395, "b": 8.358, "c": 9.7, "beta": 117.08}, "sites": [["Ag", "4e", 0, 0.5483, 0.25], ["Ni", "4c", 0.25, 0.25, 0], ["P", "8f", 0.0085, 0.2337, 0.4752], ["P", "8f", 0.1842, -0.0069, 0.7001], ["O", "8f", 0.0568, 0.3744, 0.4284], ["O", "8f", 0.0571, 0.2601, 0.9271], ["O", "8f", 0.0786, 0.1338, 0.1736], ["O", "8f", 0.1192, 0.1155, 0.559], ["O", "8f", 0.2214, 0.4084, 0.8276], ["O", "8f", 0.2195, 0.0707, 0.8503]], "relaxed_in": "r²SCAN+U (U = 2.4 eV on Ni)", "starting_structure": "a guess, made by putting other elements into another crystal's structure, and relaxing or resizing it with learned potentials"}, "ground_state": {"method": "r²SCAN+U", "program": "dft", "energy_above_hull_meV_per_atom": 3, "magnetic_order": "antiferromagnetic"}, "notes_on_the_results": {"notes": ["Every transition is moved up by 1.28 eV, which makes the least direct gap 2.37 eV, as in HSE06. That is also its band gap, to within 0.02 eV.", "The transition across r²SCAN+U's least direct gap is forbidden or nearly so: its Kane energy 2|p|²/m is under 0.01 eV. No transition at that point up to 3.0 eV higher has a mean Kane energy of 1 eV.", "The polarisations' onsets lie close together: their spread, from where one reaches 1 per μm to where all do, is 0.04 eV.", "Up to 9 eV, the mean ε₂, smoothed by 0.1 eV, has peaks of 0.58 at 2.5 eV, 0.98 at 3.3 eV, 0.88 at 4.6 eV and 0.42 at 7.3 eV.", "The mean index doesn't rise from 656 nm to 486, where it is 1.77 and 1.67, so it has no Abbe number.", "Sunlight (AM1.5G) offers 8.2 mA/cm² above the band gap of 2.35 eV, of which a film 500 nm thick on a mirror, with no reflection at its front, absorbs 6.2. With only the radiative loss of a perfect absorber with that gap, a film's efficiency would be 11.6%. That is as uncertain as the absorption near the edge.", "The shift exceeds the gap that it corrects, so the strength of the absorption near the edge is uncertain. Where that absorption is strong, the index is uncertain too, even at long wavelengths. In a magnet one shift for all transitions is crude, and those within an ion's own shell, which colour many such crystals, are missing.", "The remaining notes are on the crystal's structure and ground state.", "The crystal has moments on Ag, which has no U, and in our tests on such compounds the gap in r²SCAN+U was typically a third of HSE06's."]}, "run_times": {"this_property": ["HSE06 single point with band energies (72 atoms, 6 k-points, bands at 6 k-points, spin-polarised): 1.7 min on 32 vCPUs (AMD EPYC).", "r²SCAN+U single point with independent-particle optics (72 atoms, 48 k-points, 476 bands, k·p interpolation between the k-points, spin-polarised): 7.0 min on 16 vCPUs (AMD EPYC).", "r²SCAN+U single point with independent-particle optics (72 atoms, 48 k-points, 1 k-point for the optics, 109 empty bands, spin-polarised): 4.4 min on 16 vCPUs (AMD EPYC).", "Together these used 4.0 vCPU-hours."]}}